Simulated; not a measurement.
{"formula": "Li3Ta3TeO12", "space_group": "P1", "property": "relaxed structure and formation energy", "method": {"name": "r²SCAN", "program": "dft", "known_error": "On oxides and halides in our tests, it missed measured formation enthalpies by 0.07 eV per atom and volumes by 1% on average. Its competing phases and elements may have used any of our builds. Put on one zero, their energies agreed within 0.13 meV per atom in nine of ten, but about one magnetic run in fifty ended in another state."}, "notes": ["A learned potential took the relaxation's first steps, and DFT finished it. No distortion of lower symmetry was looked for, except any that an order of spins or orbitals brings, so the crystal may be unstable against one.", "The values with spin–orbit coupling rest on a further run, with no atom moved. All the others leave it out.", "The hull is built from a list of measured and predicted phases of these elements, in the same method. Most of those were relaxed by a learned potential and then loosely by DFT, which in a few left the potential's cell as it was.", "In our tests the cohesive energies of 22 transition metals missed by 0.4 eV per atom on average, and a compound carries its elements' errors in proportion.", "A label such as Li1 counts that element's sites, in the structure's order.", "The formation energy is relative to bcc Li, bcc Ta, trigonal Te and O₂ molecules.", "Our list of phases has no other structure of this formula, so none was compared.", "In a wide-gap oxide of Ti, V, Nb, Ta, Mo or W, the gap in r²SCAN is typically 0 to 15% below the measured edge of absorption, by our tests."], "values": {"formation_energy_eV_per_atom": -2.538, "energy_above_hull_meV_per_atom": 1, "cohesive_energy_eV_per_atom": 5.96, "band_gap_eV": 3.14, "gap_is_direct": false, "least_direct_gap_eV": 3.18, "density_g_per_cm3": 7.07, "volume_Å3_per_atom": 10.91, "magnetic_order": "none", "formation_energy_with_spin_orbit_eV_per_atom": -2.532, "band_gap_with_spin_orbit_eV": 3.13, "least_direct_gap_with_spin_orbit_eV": 3.18, "dimensions_of_bonding": 3, "is_polar": true, "nearest_neighbours_Å": {"Ta–O": 1.89, "Te–O": 1.9, "Li–O": 1.99}, "neighbours": {"Li1, Li2 and Li3": "6 O at 1.99 to 2.37 Å [LiO₆ octahedron, uneven bonds, angles 73 to 112°]", "Ta1, Ta2 and Ta3": "6 O at 1.89 to 2.12 Å [TaO₆ octahedron, uneven bonds, angles 80 to 99°]", "Te": "6 O (3 at 1.90, 1 at 1.94 and 2 at 1.95 Å) [TeO₆ octahedron, angles 86 to 95°]", "O1 and O8": "2 Ta at 1.89 to 2.00 Å and 1 Li at 2.14 to 2.19 Å", "O2, O4 and O11": "2 Ta at 1.91 to 2.06 Å and 2 Li (1 at 1.99 to 2.03 and 1 at 2.26 to 2.31 Å)", "O3 and O7": "1 Te at 1.90 Å, 2 Li (1 at 2.03 to 2.04 and 1 at 2.30 to 2.37 Å) and 1 Ta at 2.07 to 2.12 Å", "O5, O6, O9 and O10": "1 Te at 1.90 to 1.95 Å, 1 Ta at 1.95 to 2.01 Å and 1 Li at 2.03 to 2.17 Å", "O12": "2 Ta at 1.91 and 2.07 Å and 2 Li at 2.03 and 2.24 Å"}, "shortest_distances_of_other_pairs_Å": {"Li–Ta": 2.89, "Li–Li": 3.71, "Ta–Ta": 3.71}, "lowest_mixture_of_other_formulas": [{"formula": "LiTa3O8", "space_group": "C2/c", "share_of_atoms": 0.632, "formation_energy_eV_per_atom": -3.04, "structure_is_from": "the Materials Project"}, {"formula": "Li2TeO4", "space_group": "P4_122", "share_of_atoms": 0.368, "formation_energy_eV_per_atom": -1.68, "structure_is_from": "the Materials Project"}], "energy_above_that_mixture_meV_per_atom": 1}, "structure": {"cell": {"a": 5.121, "b": 5.429, "c": 7.479, "alpha": 85.71, "beta": 89.87, "gamma": 89.92}, "sites": [["Li", "1a", 0, 0, 0], ["Li", "1a", 0.0097, 0.0105, 0.4968], ["Li", "1a", 0.5126, 0.5156, 0.4901], ["Ta", "1a", 0.0032, 0.5805, 0.7838], ["Ta", "1a", 0.0068, 0.5768, 0.2798], ["Ta", "1a", 0.5064, 0.0806, 0.2752], ["Te", "1a", 0.5084, 0.0895, 0.7823], ["O", "1a", 0.1081, 0.6089, 0.0353], ["O", "1a", 0.2023, 0.2853, 0.3536], ["O", "1a", 0.2045, 0.9081, 0.7276], ["O", "1a", 0.3136, 0.7897, 0.3561], ["O", "1a", 0.3232, 0.3966, 0.7243], ["O", "1a", 0.3799, 0.0934, 0.0276], ["O", "1a", 0.6344, 0.1084, 0.5424], ["O", "1a", 0.6897, 0.4055, 0.2498], ["O", "1a", 0.7131, 0.8069, 0.8509], ["O", "1a", 0.8099, 0.2791, 0.8529], ["O", "1a", 0.8283, 0.9168, 0.2357], ["O", "1a", 0.8862, 0.6143, 0.5409]], "relaxed_in": "r²SCAN", "before_relaxation": {"source": "a guess, made by putting other elements into another crystal's structure, and relaxing or resizing it with learned potentials", "space_group": "P1", "cell": {"a": 5.125, "b": 5.428, "c": 7.478, "alpha": 85.78, "beta": 89.86, "gamma": 89.9}, "sites": [["Li", "1a", 0, 0, 0], ["Li", "1a", 0.0094, 0.0055, 0.4943], ["Li", "1a", 0.5105, 0.5125, 0.4891], ["Ta", "1a", 0.0019, 0.5788, 0.7822], ["Ta", "1a", 0.0046, 0.5711, 0.2775], ["Ta", "1a", 0.5057, 0.0752, 0.2749], ["Te", "1a", 0.5075, 0.0866, 0.7809], ["O", "1a", 0.1093, 0.6052, 0.0336], ["O", "1a", 0.2012, 0.2809, 0.3521], ["O", "1a", 0.2025, 0.9038, 0.7254], ["O", "1a", 0.3116, 0.7859, 0.3542], ["O", "1a", 0.3224, 0.3945, 0.7227], ["O", "1a", 0.379, 0.0902, 0.0268], ["O", "1a", 0.6336, 0.1046, 0.5393], ["O", "1a", 0.6884, 0.4014, 0.2461], ["O", "1a", 0.7116, 0.8014, 0.8485], ["O", "1a", 0.8107, 0.2755, 0.8509], ["O", "1a", 0.8269, 0.9117, 0.2333], ["O", "1a", 0.8853, 0.6092, 0.5384]]}}, "notes_on_the_results": {"notes": ["Through its 6 O, Li1 shares a face with 1 Ta, edges with 1 Ta and 2 Te, and corners with 2 Li (Li–O–Li 117 to 122°) and 3 Ta. Through its 6 O, Li2 shares a face with 1 Ta, edges with 3 Ta, and corners with 6 Li (Li–O–Li 117 to 122°), 1 Ta and 2 Te. Through its 6 O, Li3 shares a face with 1 Ta, edges with 2 Ta and 1 Te, and corners with 4 Li (Li–O–Li 119 to 121°) and 3 Ta. Through its 6 O, Ta1 shares a face with 1 Li, an edge with 1 Li, and corners with 3 Li, 2 Ta (Ta–O–Ta 143 to 147°) and 4 Te. Through its 6 O, Ta2 shares a face with 1 Li, edges with 3 Li, and corners with 1 Li and 6 Ta (Ta–O–Ta 140 to 147°). Through its 6 O, Ta3 shares a face with 1 Li, edges with 2 Li, and corners with 3 Li, 4 Ta (Ta–O–Ta 140 to 146°) and 2 Te. Through its 6 O, Te shares edges with 3 Li, and corners with 2 Li and 6 Ta.", "The relaxed crystal is itself among the listed phases, one built by analogy with a form of Li₃Nb₃TeO₁₂.", "No moments survive from a start with parallel spins.", "The band gap is indirect, from a point near k = (0.02, 0.25, 0.08) to the zone-boundary point k = (0.5, 0.5, 0). The least direct gap lies at the zone-boundary point k = (0.5, 0.5, 0). Here k is in the reciprocal axes of the conventional cell."]}, "run_times": {"relaxation_and_ground_state": ["The learned potential PET-MAD, first guess at the structure, which DFT may not use (19 atoms): 22 s on 4 vCPUs (AMD EPYC).", "r²SCAN single point, 2 runs (19 atoms): 7 s (54 k-points, spin-polarised) and 37 s (192 k-points) on 16 vCPUs.", "r²SCAN single point (19 atoms, 32 k-points): 19 s on 4 vCPUs (Intel Xeon).", "r²SCAN relaxation (19 atoms, 54 k-points, 6 steps): 10 s on 16 vCPUs (Intel Xeon).", "r²SCAN single point with band energies, 2 runs (19 atoms, 54 k-points): 10 s (bands at 132 k-points) and 12 s (bands at 52 k-points) on 16 vCPUs.", "r²SCAN single point with band energies (19 atoms, 54 k-points, bands at 15 k-points): 24 s on 4 vCPUs (Intel Xeon).", "r²SCAN+SOC single point with band energies (19 atoms, 32 k-points, bands at 15 k-points): 20 s on 16 vCPUs (Intel Xeon).", "Together these used 30 vCPU-minutes."]}}